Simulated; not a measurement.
{"series": "A molecule breaks one of a surface atom's bonds (the etchant: HF; the proton's relay: H₂O; the atom's end groups: Br; the atom's bonds to the solid: 3; the kind of bond: an end group's)", "what_changes": "the surface and its site", "about": "These values are gathered from the members' own records, and the series may have further members that aren't given here. A pair of members is compared in the methods that have both. The methods disagree on it if two put it in opposite orders, each by more than any stated margin, and it's otherwise too close to tell if one is within that margin. Signs are counted likewise. A percentage is null where the mean size is within the margin. Agreement between methods doesn't show that they're right.", "quantities": [{"quantity": "the adsorption energy, in eV", "methods_and_checks": [{"for": ["α-cristobalite SiO₂(101) with 4.9 single silanols per nm²; site 1; (*O)₃SiBr; bond to Br"], "about": "Plane-wave PAW DFT on slabs in VASP 6.6.1, with no zero-point terms. A learned potential proposed the structures, r²SCAN+rVV10 converged them, and any other method is a single point on those. Where 17 saddles from the same search were set against experiments, mostly for small molecules on silicon and metals, r²SCAN+rVV10's energy from the gas was off by 0.38 eV on average (70% of their mean size), and too low in 16. Against seven measured activation energies of eliminations from silanes, halodisilanes and germanes in the gas, r²SCAN+rVV10 with zero-point terms was off by 0.18 eV on average (8%), and missed our mark on the changes between like reactions (0.28 eV off, or about 100% of their mean size). On those molecules ωB97M-V (7%) and CCSD(T) (5%) met our marks. The highest step of one atom's removal didn't predict the measured activation energies of eight whole etches of Si and SiO₂, and missed our mark. Three of those, all by halogens or their atoms, had a stage for which no path to a stable product was found, and the other five were off by 0.8 eV on average (about 80%). These checks, and any counts of repeated searches, are from calculations in our DFT code, another code. The quickest 26 of 28 steps that were searched afresh in both codes had the same sort of outcome, though in one a search found only a part of the path. Their r²SCAN+rVV10 barriers and other energies differed by a mean 0.018 eV (under 2%), and by at most 0.05 eV but for two reaction energies (0.13 and 0.28 eV), whose searches probably found different products. The other 2 weren't compared. RPBE has no dispersion term, so can put a state that dispersion binds, as it does a large adsorbed molecule, far too high. The methods' agreement is therefore also counted without it. A value “on a cluster” is a hybrid's on the slab, corrected to the named method on a cluster that is cut from it, and so isn't independent of that hybrid's."}, {"for": ["β-Si₃N₄(0001) with 6.0 NH₂ and 6.0 NH per nm²; site 1; (*N)₂(*NH)SiBr; bond to Br"], "about": "Plane-wave PAW DFT on slabs in VASP 6.6.1, with no zero-point terms. A learned potential proposed the structures, r²SCAN+rVV10 converged them, and any other method is a single point on those. Where 17 saddles from the same search were set against experiments, mostly for small molecules on silicon and metals, r²SCAN+rVV10's energy from the gas was off by 0.38 eV on average (70% of their mean size), and too low in 16. Against seven measured activation energies of eliminations from silanes, halodisilanes and germanes in the gas, r²SCAN+rVV10 with zero-point terms was off by 0.18 eV on average (8%), and missed our mark on the changes between like reactions (0.28 eV off, or about 100% of their mean size). On those molecules ωB97M-V (7%) and CCSD(T) (5%) met our marks. The highest step of one atom's removal didn't predict the measured activation energies of eight whole etches of Si and SiO₂, and missed our mark. Three of those, all by halogens or their atoms, had a stage for which no path to a stable product was found, and the other five were off by 0.8 eV on average (about 80%). These checks, and any counts of repeated searches, are from calculations in our DFT code, another code. The quickest 26 of 28 steps that were searched afresh in both codes had the same sort of outcome, though in one a search found only a part of the path. Their r²SCAN+rVV10 barriers and other energies differed by a mean 0.018 eV (under 2%), and by at most 0.05 eV but for two reaction energies (0.13 and 0.28 eV), whose searches probably found different products. The other 2 weren't compared. RPBE has no dispersion term, so can put a state that dispersion binds, as it does a large adsorbed molecule, far too high. The methods' agreement is therefore also counted without it."}], "members": [{"member": "α-cristobalite SiO₂(101) with 4.9 single silanols per nm²; site 1; (*O)₃SiBr; bond to Br", "note": "Its own record lists a doubt.", "r²SCAN+rVV10": -1.4, "CCSD(T) on a cluster": -1.2, "HSE06-D3(BJ)": -1.32, "rev-vdW-DF2": -1.31, "RPBE": -0.77, "ωB97M-V on a cluster": -1.25}, {"member": "β-Si₃N₄(0001) with 6.0 NH₂ and 6.0 NH per nm²; site 1; (*N)₂(*NH)SiBr; bond to Br", "note": "Its own record lists a doubt. In its adsorbed complex a proton is shared or has passed to a base.", "r²SCAN+rVV10": -1.48, "HSE06-D3(BJ)": -1.34, "rev-vdW-DF2": -1.41, "RPBE": -0.75}], "agreement": {"margin": 0.03, "all methods but CCSD(T) on a cluster and RPBE and ωB97M-V on a cluster": {"on_each_member's_sign": {"agree": 2, "disagree": 0}, "on_each_pair's_order": {"agree": 0, "disagree": 0, "too_close_to_tell": 1}}, "all methods": {"on_each_member's_sign": {"agree": 2, "disagree": 0}, "on_each_pair's_order": {"agree": 0, "disagree": 0, "too_close_to_tell": 1}}, "HSE06-D3(BJ) against r²SCAN+rVV10": {"on_each_member's_sign": {"agree": 2, "disagree": 0}, "on_each_pair's_order": {"agree": 0, "disagree": 0, "too_close_to_tell": 1}, "mean_difference": 0.11, "mean_absolute_difference_as_percent_of_the_mean_size": 7.6, "mean_absolute_difference_in_changes_between_members_as_percent_of_their_mean_size": 75.0}, "rev-vdW-DF2 against r²SCAN+rVV10": {"on_each_member's_sign": {"agree": 2, "disagree": 0}, "on_each_pair's_order": {"agree": 1, "disagree": 0}, "mean_difference": 0.08, "mean_absolute_difference_as_percent_of_the_mean_size": 5.6, "mean_absolute_difference_in_changes_between_members_as_percent_of_their_mean_size": 25.0}, "RPBE against r²SCAN+rVV10": {"on_each_member's_sign": {"agree": 2, "disagree": 0}, "on_each_pair's_order": {"agree": 0, "disagree": 0, "too_close_to_tell": 1}, "mean_difference": 0.68, "mean_absolute_difference_as_percent_of_the_mean_size": 47.2, "mean_absolute_difference_in_changes_between_members_as_percent_of_their_mean_size": 125.0}}}, {"quantity": "the reaction energy, in eV", "methods_and_checks": [{"for": ["α-cristobalite SiO₂(101) with 4.9 single silanols per nm²; site 1; (*O)₃SiBr; bond to Br"], "about": "Plane-wave PAW DFT on slabs in VASP 6.6.1, with no zero-point terms. A learned potential proposed the structures, r²SCAN+rVV10 converged them, and any other method is a single point on those. Where 17 saddles from the same search were set against experiments, mostly for small molecules on silicon and metals, r²SCAN+rVV10's energy from the gas was off by 0.38 eV on average (70% of their mean size), and too low in 16. Against seven measured activation energies of eliminations from silanes, halodisilanes and germanes in the gas, r²SCAN+rVV10 with zero-point terms was off by 0.18 eV on average (8%), and missed our mark on the changes between like reactions (0.28 eV off, or about 100% of their mean size). On those molecules ωB97M-V (7%) and CCSD(T) (5%) met our marks. The highest step of one atom's removal didn't predict the measured activation energies of eight whole etches of Si and SiO₂, and missed our mark. Three of those, all by halogens or their atoms, had a stage for which no path to a stable product was found, and the other five were off by 0.8 eV on average (about 80%). These checks, and any counts of repeated searches, are from calculations in our DFT code, another code. The quickest 26 of 28 steps that were searched afresh in both codes had the same sort of outcome, though in one a search found only a part of the path. Their r²SCAN+rVV10 barriers and other energies differed by a mean 0.018 eV (under 2%), and by at most 0.05 eV but for two reaction energies (0.13 and 0.28 eV), whose searches probably found different products. The other 2 weren't compared. RPBE has no dispersion term, so can put a state that dispersion binds, as it does a large adsorbed molecule, far too high. The methods' agreement is therefore also counted without it. A value “on a cluster” is a hybrid's on the slab, corrected to the named method on a cluster that is cut from it, and so isn't independent of that hybrid's."}, {"for": ["β-Si₃N₄(0001) with 6.0 NH₂ and 6.0 NH per nm²; site 1; (*N)₂(*NH)SiBr; bond to Br"], "about": "Plane-wave PAW DFT on slabs in VASP 6.6.1, with no zero-point terms. A learned potential proposed the structures, r²SCAN+rVV10 converged them, and any other method is a single point on those. Where 17 saddles from the same search were set against experiments, mostly for small molecules on silicon and metals, r²SCAN+rVV10's energy from the gas was off by 0.38 eV on average (70% of their mean size), and too low in 16. Against seven measured activation energies of eliminations from silanes, halodisilanes and germanes in the gas, r²SCAN+rVV10 with zero-point terms was off by 0.18 eV on average (8%), and missed our mark on the changes between like reactions (0.28 eV off, or about 100% of their mean size). On those molecules ωB97M-V (7%) and CCSD(T) (5%) met our marks. The highest step of one atom's removal didn't predict the measured activation energies of eight whole etches of Si and SiO₂, and missed our mark. Three of those, all by halogens or their atoms, had a stage for which no path to a stable product was found, and the other five were off by 0.8 eV on average (about 80%). These checks, and any counts of repeated searches, are from calculations in our DFT code, another code. The quickest 26 of 28 steps that were searched afresh in both codes had the same sort of outcome, though in one a search found only a part of the path. Their r²SCAN+rVV10 barriers and other energies differed by a mean 0.018 eV (under 2%), and by at most 0.05 eV but for two reaction energies (0.13 and 0.28 eV), whose searches probably found different products. The other 2 weren't compared. RPBE has no dispersion term, so can put a state that dispersion binds, as it does a large adsorbed molecule, far too high. The methods' agreement is therefore also counted without it."}], "members": [{"member": "α-cristobalite SiO₂(101) with 4.9 single silanols per nm²; site 1; (*O)₃SiBr; bond to Br", "note": "Its own record lists a doubt.", "r²SCAN+rVV10": -0.59, "CCSD(T) on a cluster": -0.56, "HSE06-D3(BJ)": -0.43, "rev-vdW-DF2": -0.51, "RPBE": -0.65, "ωB97M-V on a cluster": -0.52}, {"member": "β-Si₃N₄(0001) with 6.0 NH₂ and 6.0 NH per nm²; site 1; (*N)₂(*NH)SiBr; bond to Br", "note": "Its own record lists a doubt. In its adsorbed complex a proton is shared or has passed to a base.", "r²SCAN+rVV10": -0.6, "HSE06-D3(BJ)": -0.37, "rev-vdW-DF2": -0.49, "RPBE": -0.73}], "agreement": {"margin": 0.03, "all methods but CCSD(T) on a cluster and RPBE and ωB97M-V on a cluster": {"on_each_member's_sign": {"agree": 2, "disagree": 0}, "on_each_pair's_order": {"agree": 0, "disagree": 0, "too_close_to_tell": 1}}, "all methods": {"on_each_member's_sign": {"agree": 2, "disagree": 0}, "on_each_pair's_order": {"agree": 0, "disagree": 1}}, "HSE06-D3(BJ) against r²SCAN+rVV10": {"on_each_member's_sign": {"agree": 2, "disagree": 0}, "on_each_pair's_order": {"agree": 0, "disagree": 0, "too_close_to_tell": 1}, "mean_difference": 0.195, "mean_absolute_difference_as_percent_of_the_mean_size": 32.8, "mean_absolute_difference_in_changes_between_members_as_percent_of_their_mean_size": null}, "rev-vdW-DF2 against r²SCAN+rVV10": {"on_each_member's_sign": {"agree": 2, "disagree": 0}, "on_each_pair's_order": {"agree": 0, "disagree": 0, "too_close_to_tell": 1}, "mean_difference": 0.095, "mean_absolute_difference_as_percent_of_the_mean_size": 16.0, "mean_absolute_difference_in_changes_between_members_as_percent_of_their_mean_size": null}, "RPBE against r²SCAN+rVV10": {"on_each_member's_sign": {"agree": 2, "disagree": 0}, "on_each_pair's_order": {"agree": 0, "disagree": 0, "too_close_to_tell": 1}, "mean_difference": -0.095, "mean_absolute_difference_as_percent_of_the_mean_size": 16.0, "mean_absolute_difference_in_changes_between_members_as_percent_of_their_mean_size": null}}}]}